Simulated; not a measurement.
{"formula": "K2Al(SO4)F3", "space_group": "Pbcn", "property": "Bader charges", "method": {"name": "r²SCAN, with Bader's analysis of the density", "program": "our DFT code", "known_error": "In our tests on over 100 crystals, our DFT code's and VASP's mean charges of an element differed by 0.01 e in the median, and by about 0.3 e at most, in perchlorates, where our DFT code's match a calculation with all the electrons."}, "notes": ["Sites are numbered by element in the order of the structure's list, and are given only where an element's atoms differ by 0.05 e or more.", "A Bader charge is not an oxidation state: in a salt it's usually smaller, and in an alloy it also counts how the atoms share the space.", "Our own script averages the atoms' charges, and gives any maximum of the density on a bond between two like atoms of a non-metal or metalloid to those atoms.", "The remaining notes are on the crystal's structure and ground state.", "The gap in r²SCAN is typically 20 to 30% too narrow, by our tests."], "values": {"mean_charges_e": {"K": 0.91, "Al": 2.63, "S": 4.09, "O": -1.47, "F": -0.89}, "charges_of_unlike_sites_e": {"O1": -1.5, "O2": -1.44}, "mean_basin_volumes_Å3": {"K": 19.6, "Al": 3.1, "S": 3.4, "O": 16.2, "F": 14.6}}, "structure": {"cell": {"a": 10.84, "b": 8.343, "c": 6.842}, "sites": [["K", "8d", 0.1971, 0.3214, 0.1989], ["Al", "4a", 0, 0, 0], ["S", "4c", 0, 0.69, 0.25], ["O", "8d", 0.0538, 0.2033, 0.5938], ["O", "8d", 0.1004, 0.405, 0.8309], ["F", "4c", 0, 0.0852, 0.25], ["F", "8d", 0.1565, 0.0543, 0.9764]], "relaxed_in": "r²SCAN", "starting_structure": "a measured one from the Crystallography Open Database"}, "ground_state": {"method": "r²SCAN", "program": "our DFT code", "energy_above_hull_meV_per_atom": 0, "magnetic_order": "none"}, "run_times": {"this_property": ["Our DFT code, r²SCAN single point with Bader charges (44 atoms, 72 k-points): 24 s on 16 vCPUs (AMD EPYC)."]}}